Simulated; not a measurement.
{"formula": "ScPO4", "space_group": "I4_1/amd", "property": "the optical frequencies, with the atoms that move in each", "method": {"name": "lattice dynamics at Γ, starting from the crystal as relaxed in vdW-DF-cx", "program": "VASP 6.6.1", "run_in": "vdW-DF-cx", "as_run": ["VASP calculated the vibrations at Γ from displacements in vdW-DF-cx, for the relaxed crystal."], "in_general": "The harmonic frequencies at the zone centre of the primitive cell are calculated in the ground state's own method and magnetic order, for a metal or an insulator. They leave out the longitudinal shift, anharmonicity and the rest of the zone, so they can't show that a crystal is stable. Against 15 or more crystals' measurements, r²SCAN's and HSE06's highest frequency was typically 2 or 3% off, more if soft. Our DFT code gives the force constants, or VASP the forces on displaced atoms, from which our own scripts take them. The scripts impose the crystal's symmetry and the acoustic sum rule, and find the modes."}, "notes": ["VASP calculated the vibrations at Γ from displacements in vdW-DF-cx, for the relaxed crystal."], "values": {"lowest_optical_vibration_at_Γ_in_cm⁻¹": 111, "highest_vibration_at_Γ_without_the_longitudinal_shift_in_cm⁻¹": 1056}, "structure": {"origin_choice": 2, "cell": {"a": 6.586, "c": 5.8}, "sites": [["Sc", "4a", 0, 0.75, 0.125], ["P", "4b", 0, 0.25, 0.375], ["O", "16h", 0, 0.0689, 0.2051]], "relaxed_in": "vdW-DF-cx", "starting_structure": "a measured one from the Crystallography Open Database"}, "notes_on_the_results": {"notes": ["Optical vibrations at Γ in cm⁻¹, each with the element that has the largest share of its kinetic energy: 111 (100% O), 176 (×2, 89% O), 226 (×2, 51% Sc), 238 (87% Sc), 250 (100% O), 272 (×2, 62% Sc), 301 (100% O), 321 (59% Sc), 327 (×2, 47% O), 341 (63% O), 348 (×2, 94% O), 411 (100% O), 455 (100% O), 477 (×2, 68% O), 544 (100% O), 562 (×2, 75% O), 621 (58% O), 639 (69% O), 962 (×2, 60% O), 970 (100% O), 991 (100% O), 1007 (×2, 61% O), 1046 (56% O), 1056 (63% O). In a polar crystal these are the transverse frequencies.", "Each element's frequency in cm⁻¹, if one of its atoms moved in every primitive cell, all in step, with the other atoms held, as a root mean square over sites and directions: Sc 277, P 711 and O 587. The root mean square of all the frequencies at Γ, with the three acoustic ones as zero, is 572 cm⁻¹."]}, "run_times": {"this_calculation": ["VASP, vdW-DF-cx forces in one displaced cell for Γ phonons, 8 runs (12 atoms, 72 k-points): 46 s to 2.1 min each on 16 vCPUs, summing to 11 min."]}}